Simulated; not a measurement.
{"material": "HfRh on H-terminated diamond(111)", "family": "contacts to diamond", "design": {"semiconductor": "diamond", "face": "(111)", "contact": "HfRh", "termination": "H"}, "name": "HfRh on H-terminated diamond(111)", "semiconductor": "diamond", "semiconductor_face": "(111)", "contact": "HfRh", "contact_structure": "relaxed from COD 1522742", "contact_space_group": "Pm-3m", "spin": "none, so any magnetic order is left out", "terminating_element": "H", "segregated_element": null, "method": "Periodic cells of alternating semiconductor and contact, each with two interfaces and its own orientation of the contact, which takes the strain. The learned potential PET-MAD chose each cell's endings and arrangement. Our DFT code then relaxed all but the semiconductor's middle in r²SCAN (PAW, 480 eV). A barrier joins r²SCAN's Fermi level to the bulk's HSE06 band edges through the electrostatic potential in that middle, with spin–orbit coupling in the valence edge. It and the interface energy are means of the cell's two interfaces. The interface energy is against the bulk semiconductor and the strained contact, whose strain energy is the learned potential's, at the chemical potentials given, which are in the middle of any range that is left free, and against the pure element for any added atoms. That with no reservoir has each cell at the potentials that favour it least, of those that the two crystals allow. A relaxation has settled once its forces are under 0.12 eV/Å and the next step promises under 0.03 eV, or once they are under 0.35 eV/Å and two steps have gained under 0.03 eV.", "check_against_measurements": {"summary": "This method failed its comparison with measurements on such contacts. Against published hole barriers of 38 contacts on bare or terminated diamond, it was 0.62 eV off (root mean square), and 0.31 eV too high on average. The difference between two contacts or terminations was 0.66 eV off, which ties with the 0.67 eV of predicting none. Compounds and interface energies are unchecked. That comparison came before terminated faces were made to keep their order, and a rerun of most of those cases was no better. The calculated gap is 5.30 eV, against a measured 5.47 (as quoted by Baumann and Nemanich, Journal of Applied Physics 83, 2072, 1998). So these values are this method's, and aren't known to be a real contact's.", "properties": {}}, "notes": ["every interface is clean and at 0 K; the search lets the outer 3 to 4 Å of each crystal mix, which for a reactive metal can take up most or all of the contact, as that may be only 11 Å thick", "the search is short and can miss the lowest arrangement, and the barriers have no image lowering or band bending", "the k-mesh is shifted to leave out the zone's centre, so states at a band's very edge aren't sampled; a negative barrier means that the Fermi level lies in the band, and its size is rough", "VASP supplied the band edges' small steps from the k-mesh to the true extrema, and the spin–orbit shift", "each face has one terminating atom for each of its outer atoms, and the search favoured arrangements that keep that layer on it under the contact"], "electron_barrier_eV": 4.33, "hole_barrier_eV": 0.97, "hse06_band_gap_eV": 5.3, "interface_energy_J_per_m2": 0.4, "interface_energy_with_no_reservoir_J_per_m2": 0.64, "values_are": "means over the cells", "cells_without_a_result": 0, "barrier_standard_error_eV": 0.19, "barrier_standard_error_is": "from these cells' scatter", "chemical_potentials_against_the_elements_eV": {"C": 0.0, "Hf": -0.87, "Rh": -0.87}, "cells": [{"contact_face": "(110)", "contact_strains_percent": [3.2, -5.2], "area_angstrom2": 43.9, "formula": "C176H16Hf18Rh18", "electron_barrier_eV": 4.51, "hole_barrier_eV": 0.79, "interface_energy_J_per_m2": 0.39, "k_mesh": [6, 4, 1], "largest_force_eV_per_angstrom": 0.275, "relaxation_settled": true, "thickest_mixed_layer_angstrom": 0.0, "contact_atoms": 36, "contact_atoms_over_3.6_angstrom_from_the_semiconductors": 36, "structure_from_the_learned_potential": {"lattice_angstrom": [[0.0, 4.361, 0.0], [-10.071, 0.0, 0.0], [3.285, -0.853, 40.341]], "species": ["Hf", "Hf", "Hf", "Rh", "Rh", "Rh", "Rh", "Rh", "Rh", "Hf", "Hf", "Hf", "H", "H", "H", "H", "H", "H", "H", "H", "C", "C", "C", "C", "C", "C", "C", "C", "C", "C", "C", "C", "C", "C", "C", "C", "C", "C", "C", "C", "C", "C", "C", "C", "C", "C", "C", "C", "C", "C", "C", "C", "C", "C", "C", "C", "C", "C", "C", "C", "C", "C", "C", "C", "C", "C", "C", "C", "C", "C", "C", "C", "C", "C", "C", "C", "C", "C", "C", "C", "C", "C", "C", "C", "C", "C", "C", "C", "C", "C", "C", "C", "C", "C", "C", "C", "C", "C", "C", "C", "C", "C", "C", "C", "C", "C", "C", "C", "C", "C", "C", "C", "C", "C", "C", "C", "C", "C", "C", "C", "C", "C", "C", "C", "C", "C", "C", "C", "C", "C", "C", "C", "C", "C", "C", "C", "C", "C", "C", "C", "C", "C", "C", "C", "C", "C", "C", "C", "C", "C", "C", "C", "C", "C", "C", "C", "C", "C", "C", "C", "C", "C", "C", "C", "C", "C", "C", "C", "C", "C", "C", "C", "C", "C", "C", "C", "C", "C", "C", "C", "C", "C", "C", "C", "C", "C", "C", "C", "C", "C", "C", "C", "C", "C", "C", "C", "H", "H", "H", "H", "H", "H", "H", "H", "Hf", "Hf", "Hf", "Rh", "Rh", "Rh", "Rh", "Rh", "Hf", "Rh", "Hf", "Hf", "Hf", "Rh", "Hf", "Rh", "Hf", "Rh", "Hf", "Rh", "Hf", "Rh", "Hf", "Rh"], "cartesian_positions_angstrom": [[-7.098, 2.27, -16.632], [-0.382, 2.27, -16.632], [-3.738, 2.271, -16.632], [-5.411, 0.091, -16.7], [-2.066, 0.09, -16.698], [-8.788, 0.089, -16.687], [-5.416, 2.274, -14.579], [-2.051, 2.273, -14.576], [-8.767, 2.271, -14.567], [-7.091, 0.088, -14.251], [-0.376, 0.089, -14.251], [-3.736, 0.09, -14.25], [-7.561, -0.007, -11.612], [-10.065, 4.352, -11.615], [-1.27, 2.188, -11.607], [-2.505, -0.002, -11.606], [-3.775, 2.18, -11.602], [-8.798, 2.195, -11.609], [-6.285, 2.187, -11.61], [-5.035, 4.353, -11.609], [-1.26, 2.182, -10.502], [-3.775, 2.176, -10.499], [-8.809, 2.184, -10.504], [-6.297, 2.18, -10.504], [-2.516, 4.356, -10.494], [-10.07, 4.362, -10.494], [-7.554, 0.002, -10.492], [-5.035, 4.359, -10.498], [-8.811, 0.732, -10.014], [-6.293, 0.727, -10.016], [-1.26, 0.728, -10.016], [-3.774, 0.722, -10.015], [-7.552, 2.908, -10.016], [-10.07, 2.906, -10.014], [-5.035, 2.904, -10.014], [-2.519, 2.904, -10.011], [-8.812, 0.727, -8.467], [-6.298, 0.725, -8.468], [-2.517, 2.906, -8.464], [-7.556, 2.904, -8.468], [-5.036, 2.904, -8.465], [-3.773, 0.726, -8.465], [-1.258, 0.728, -8.467], [-10.074, 2.909, -8.466], [-8.814, 3.634, -7.955], [0.001, 1.455, -7.957], [-2.516, 1.453, -7.952], [-7.555, 1.451, -7.954], [-1.26, 3.636, -7.954], [-6.297, 3.632, -7.953], [-5.037, 1.448, -7.957], [-3.776, 3.634, -7.954], [-8.814, 3.635, -6.415], [-10.072, 1.454, -6.418], [-2.517, 1.451, -6.412], [-5.035, 1.45, -6.416], [-7.553, 1.453, -6.417], [-1.256, 3.633, -6.417], [-6.292, 3.634, -6.413], [-3.775, 3.63, -6.415], [-10.072, 0.002, -5.901], [-7.553, 0.0, -5.903], [-1.257, 2.179, -5.905], [-5.032, -0.002, -5.9], [-3.778, 2.177, -5.901], [-2.516, 4.357, -5.9], [-6.294, 2.177, -5.906], [-8.812, 2.18, -5.908], [-10.07, 0.002, -4.362], [-1.26, 2.176, -4.365], [-5.035, 4.361, -4.361], [-7.552, 4.366, -4.362], [-2.519, 4.357, -4.357], [-6.297, 2.182, -4.366], [-3.782, 2.174, -4.36], [-8.811, 2.183, -4.366], [-3.777, 0.722, -3.846], [-5.038, 2.907, -3.85], [-1.259, 0.725, -3.849], [-2.52, 2.9, -3.85], [-8.812, 0.73, -3.85], [-0.003, 2.907, -3.851], [-6.291, 0.729, -3.849], [-7.553, 2.912, -3.849], [-3.777, 0.727, -2.313], [-5.036, 2.907, -2.313], [-1.259, 0.727, -2.313], [-2.518, 2.907, -2.313], [-8.812, 0.727, -2.313], [0.0, 2.907, -2.313], [-6.294, 0.727, -2.313], [-7.553, 2.907, -2.313], [-2.518, 1.454, -1.799], [-3.777, 3.634, -1.799], [0.0, 1.454, -1.799], [-1.259, 3.634, -1.799], [-7.553, 1.454, -1.799], [-8.812, 3.634, -1.799], [-5.036, 1.454, -1.799], [-6.294, 3.634, -1.799], [-2.518, 1.454, -0.257], [-3.777, 3.634, -0.257], [0.0, 1.454, -0.257], [-1.259, 3.634, -0.257], [-7.553, 1.454, -0.257], [-8.812, 3.634, -0.257], [-5.036, 1.454, -0.257], [-6.294, 3.634, -0.257], [-1.259, 2.18, 0.257], [-2.518, 4.361, 0.257], [-8.812, 2.18, 0.257], [0.0, 4.361, 0.257], [-6.294, 2.18, 0.257], [-7.553, 4.361, 0.257], [-3.777, 2.18, 0.257], [-5.036, 4.361, 0.257], [-1.259, 2.18, 1.799], [-2.518, 4.361, 1.799], [-8.812, 2.18, 1.799], [0.0, 4.361, 1.799], [-6.294, 2.18, 1.799], [-7.553, 4.361, 1.799], [-3.777, 2.18, 1.799], [-5.036, 4.361, 1.799], [0.0, 2.907, 2.313], [-1.259, 0.727, 2.313], [-7.553, 2.907, 2.313], [-8.812, 0.727, 2.313], [-5.036, 2.907, 2.313], [-6.294, 0.727, 2.313], [-2.518, 2.907, 2.313], [-3.777, 0.727, 2.313], [0.004, 2.902, 3.848], [-1.259, 0.722, 3.85], [-7.552, 2.906, 3.85], [-8.811, 0.724, 3.851], [-5.034, 2.906, 3.847], [-6.293, 0.728, 3.848], [-2.514, 2.904, 3.851], [-3.776, 0.723, 3.853], [-6.291, 3.635, 4.359], [-8.811, 3.631, 4.366], [-7.552, 1.452, 4.361], [-10.072, 1.449, 4.366], [-2.516, 1.45, 4.365], [-3.775, 3.629, 4.365], [-5.036, 1.454, 4.364], [-1.254, 3.63, 4.368], [-6.293, 3.634, 5.9], [-7.553, 1.455, 5.9], [-5.036, 1.454, 5.905], [-8.814, 3.634, 5.906], [-0.001, 1.452, 5.908], [-2.52, 1.454, 5.905], [-3.777, 3.636, 5.904], [-1.258, 3.636, 5.909], [-7.552, 0.0, 6.41], [-3.778, 2.184, 6.416], [-8.811, 2.18, 6.415], [-6.296, 2.182, 6.415], [-1.261, 2.181, 6.42], [-5.036, 4.361, 6.413], [-2.519, 0.001, 6.415], [0.001, 4.36, 6.421], [-3.777, 2.176, 7.953], [-7.553, -0.007, 7.952], [-6.292, 2.174, 7.954], [-1.26, 2.178, 7.96], [-8.808, 2.175, 7.954], [-5.033, -0.003, 7.953], [-2.518, 4.355, 7.953], [0.0, 4.358, 7.96], [-1.26, 0.723, 8.468], [-7.549, 2.9, 8.471], [-3.775, 0.725, 8.467], [-6.294, 0.721, 8.469], [-5.035, 2.904, 8.465], [-8.81, 0.722, 8.469], [0.003, 2.901, 8.47], [-2.521, 2.903, 8.469], [-5.039, 2.901, 10.013], [-7.55, 2.907, 10.019], [-6.294, 0.725, 10.021], [-2.52, 2.899, 10.014], [-1.262, 0.719, 10.016], [-3.777, 0.718, 10.016], [0.002, 2.905, 10.018], [-8.81, 0.724, 10.019], [-5.033, 1.45, 10.49], [-7.552, 1.453, 10.494], [-2.519, 1.446, 10.496], [-0.003, 1.448, 10.492], [-3.78, 3.625, 10.499], [-1.26, 3.626, 10.504], [-6.292, 3.634, 10.5], [-8.809, 3.631, 10.507], [-5.042, 1.458, 11.602], [-3.782, 3.624, 11.602], [-1.256, 3.622, 11.609], [-2.514, 1.452, 11.608], [-6.282, 3.634, 11.604], [-8.79, 3.625, 11.612], [-7.552, 1.444, 11.615], [-10.064, 1.46, 11.612], [-7.168, 1.409, 14.247], [-3.808, 1.407, 14.248], [-0.452, 1.409, 14.248], [-5.487, 3.587, 14.575], [-8.841, 3.59, 14.565], [-2.12, 3.586, 14.578], [-5.489, 1.408, 16.692], [-8.837, 1.409, 16.68], [-3.811, 3.589, 16.63], [-2.15, 1.407, 16.695], [-7.167, 3.59, 16.631], [-0.451, 3.59, 16.63], [-3.811, 1.413, 18.994], [-2.123, 3.594, 19.034], [-7.168, 1.413, 18.992], [-5.49, 3.594, 19.036], [-0.453, 1.413, 18.989], [-8.848, 3.594, 19.033], [-3.811, 3.596, 21.351], [-2.136, 1.416, 21.305], [-7.168, 3.596, 21.349], [-5.484, 1.416, 21.306], [-0.454, 3.596, 21.347], [-8.842, 1.416, 21.303]]}, "structure_relaxed_in_r2scan": {"lattice_angstrom": [[0.0, 4.361, 0.0], [-10.071, 0.0, 0.0], [3.288, -0.83, 40.698]], "species": ["Hf", "Hf", "Hf", "Rh", "Rh", "Rh", "Rh", "Rh", "Rh", "Hf", "Hf", "Hf", "H", "H", "H", "H", "H", "H", "H", "H", "C", "C", "C", "C", "C", "C", "C", "C", "C", "C", "C", "C", "C", "C", "C", "C", "C", "C", "C", "C", "C", "C", "C", "C", "C", "C", "C", "C", "C", "C", "C", "C", "C", "C", "C", "C", "C", "C", "C", "C", "C", "C", "C", "C", "C", "C", "C", "C", "C", "C", "C", "C", "C", "C", "C", "C", "C", "C", "C", "C", "C", "C", "C", "C", "C", "C", "C", "C", "C", "C", "C", "C", "C", "C", "C", "C", "C", "C", "C", "C", "C", "C", "C", "C", "C", "C", "C", "C", "C", "C", "C", "C", "C", "C", "C", "C", "C", "C", "C", "C", "C", "C", "C", "C", "C", "C", "C", "C", "C", "C", "C", "C", "C", "C", "C", "C", "C", "C", "C", "C", "C", "C", "C", "C", "C", "C", "C", "C", "C", "C", "C", "C", "C", "C", "C", "C", "C", "C", "C", "C", "C", "C", "C", "C", "C", "C", "C", "C", "C", "C", "C", "C", "C", "C", "C", "C", "C", "C", "C", "C", "C", "C", "C", "C", "C", "C", "C", "C", "C", "C", "C", "C", "C", "C", "C", "C", "H", "H", "H", "H", "H", "H", "H", "H", "Hf", "Hf", "Hf", "Rh", "Rh", "Rh", "Rh", "Rh", "Hf", "Rh", "Hf", "Hf", "Hf", "Rh", "Hf", "Rh", "Hf", "Rh", "Hf", "Rh", "Hf", "Rh", "Hf", "Rh"], "cartesian_positions_angstrom": [[-7.097, 2.263, -16.901], [-0.381, 2.263, -16.901], [-3.739, 2.263, -16.908], [-5.422, 0.082, -16.915], [-2.056, 0.082, -16.913], [-8.774, 0.082, -16.905], [-5.419, 2.261, -14.827], [-2.062, 2.261, -14.826], [-8.775, 2.262, -14.821], [-7.099, 0.081, -14.494], [-0.382, 0.081, -14.494], [-3.741, 0.081, -14.512], [-7.56, 0.004, -11.63], [-10.06, 4.364, -11.624], [-1.266, 2.184, -11.621], [-2.507, -0.008, -11.623], [-3.773, 2.185, -11.613], [-8.811, 2.185, -11.629], [-6.292, 2.187, -11.621], [-5.046, 4.357, -11.622], [-1.261, 2.181, -10.519], [-3.776, 2.18, -10.51], [-8.811, 2.185, -10.526], [-6.294, 2.187, -10.518], [-2.517, 4.359, -10.513], [-10.067, 4.362, -10.512], [-7.551, 0.003, -10.517], [-5.037, 4.359, -10.513], [-8.809, 0.729, -10.036], [-6.295, 0.731, -10.032], [-1.257, 0.726, -10.031], [-3.776, 0.724, -10.028], [-7.553, 2.914, -10.03], [-10.074, 2.909, -10.034], [-5.034, 2.906, -10.027], [-2.518, 2.907, -10.028], [-8.81, 0.726, -8.479], [-6.297, 0.726, -8.479], [-2.519, 2.91, -8.479], [-7.556, 2.908, -8.479], [-5.038, 2.907, -8.479], [-3.777, 0.726, -8.477], [-1.256, 0.729, -8.477], [-10.071, 2.91, -8.481], [-8.814, 3.636, -7.967], [0.003, 1.455, -7.969], [-2.516, 1.455, -7.969], [-7.553, 1.454, -7.967], [-1.259, 3.637, -7.968], [-6.297, 3.635, -7.967], [-5.037, 1.453, -7.966], [-3.78, 3.632, -7.966], [-8.811, 3.635, -6.424], [-10.071, 1.456, -6.424], [-2.519, 1.45, -6.426], [-5.039, 1.454, -6.423], [-7.556, 1.454, -6.422], [-1.257, 3.634, -6.424], [-6.292, 3.636, -6.424], [-3.776, 3.632, -6.424], [-10.07, 0.001, -5.912], [-7.552, -0.0, -5.912], [-1.262, 2.18, -5.914], [-5.034, -0.0, -5.911], [-3.776, 2.178, -5.914], [-2.516, 4.358, -5.91], [-6.297, 2.183, -5.91], [-8.813, 2.183, -5.91], [-10.07, 0.001, -4.369], [-1.261, 2.179, -4.372], [-5.035, 4.359, -4.369], [-7.552, 4.364, -4.37], [-2.516, 4.363, -4.368], [-6.297, 2.18, -4.368], [-3.776, 2.178, -4.374], [-8.815, 2.181, -4.368], [-3.777, 0.726, -3.855], [-5.035, 2.904, -3.856], [-1.258, 0.727, -3.855], [-2.52, 2.907, -3.856], [-8.811, 0.727, -3.855], [-0.005, 2.908, -3.856], [-6.292, 0.726, -3.855], [-7.556, 2.91, -3.857], [-3.777, 0.727, -2.313], [-5.036, 2.907, -2.313], [-1.259, 0.727, -2.313], [-2.518, 2.907, -2.313], [-8.812, 0.727, -2.313], [0.0, 2.907, -2.313], [-6.294, 0.727, -2.313], [-7.553, 2.907, -2.313], [-2.518, 1.454, -1.799], [-3.777, 3.634, -1.799], [0.0, 1.454, -1.799], [-1.259, 3.634, -1.799], [-7.553, 1.454, -1.799], [-8.812, 3.634, -1.799], [-5.036, 1.454, -1.799], [-6.294, 3.634, -1.799], [-2.518, 1.454, -0.257], [-3.777, 3.634, -0.257], [0.0, 1.454, -0.257], [-1.259, 3.634, -0.257], [-7.553, 1.454, -0.257], [-8.812, 3.634, -0.257], [-5.036, 1.454, -0.257], [-6.294, 3.634, -0.257], [-1.259, 2.18, 0.257], [-2.518, 4.361, 0.257], [-8.812, 2.18, 0.257], [0.0, 4.361, 0.257], [-6.294, 2.18, 0.257], [-7.553, 4.361, 0.257], [-3.777, 2.18, 0.257], [-5.036, 4.361, 0.257], [-1.259, 2.18, 1.799], [-2.518, 4.361, 1.799], [-8.812, 2.18, 1.799], [0.0, 4.361, 1.799], [-6.294, 2.18, 1.799], [-7.553, 4.361, 1.799], [-3.777, 2.18, 1.799], [-5.036, 4.361, 1.799], [0.0, 2.907, 2.313], [-1.259, 0.727, 2.313], [-7.553, 2.907, 2.313], [-8.812, 0.727, 2.313], [-5.036, 2.907, 2.313], [-6.294, 0.727, 2.313], [-2.518, 2.907, 2.313], [-3.777, 0.727, 2.313], [0.002, 2.905, 3.855], [-1.26, 0.724, 3.854], [-7.551, 2.908, 3.855], [-8.812, 0.726, 3.854], [-5.033, 2.904, 3.855], [-6.296, 0.726, 3.854], [-2.515, 2.903, 3.856], [-3.777, 0.724, 3.854], [-6.291, 3.634, 4.37], [-8.811, 3.634, 4.371], [-7.554, 1.453, 4.369], [-10.072, 1.451, 4.369], [-2.519, 1.45, 4.372], [-3.774, 3.631, 4.369], [-5.036, 1.45, 4.371], [-1.257, 3.632, 4.372], [-6.293, 3.635, 5.91], [-7.554, 1.458, 5.91], [-5.039, 1.452, 5.912], [-8.812, 3.636, 5.913], [-0.001, 1.453, 5.91], [-2.519, 1.454, 5.912], [-3.775, 3.632, 5.91], [-1.258, 3.631, 5.912], [-7.552, 0.003, 6.421], [-3.78, 2.18, 6.424], [-8.814, 2.181, 6.422], [-6.295, 2.184, 6.424], [-1.26, 2.179, 6.424], [-5.034, 4.359, 6.422], [-2.517, -0.0, 6.422], [-0.002, 4.361, 6.425], [-3.776, 2.174, 7.967], [-7.556, -0.002, 7.966], [-6.291, 2.176, 7.966], [-1.262, 2.181, 7.966], [-8.808, 2.179, 7.965], [-5.035, -0.001, 7.965], [-2.515, 4.358, 7.966], [-0.0, 4.355, 7.969], [-1.256, 0.729, 8.48], [-7.548, 2.904, 8.478], [-3.775, 0.722, 8.482], [-6.295, 0.724, 8.48], [-5.034, 2.906, 8.476], [-8.814, 0.727, 8.478], [0.001, 2.898, 8.479], [-2.522, 2.905, 8.482], [-5.034, 2.904, 10.026], [-7.551, 2.903, 10.028], [-6.294, 0.726, 10.032], [-2.516, 2.906, 10.029], [-1.259, 0.722, 10.032], [-3.775, 0.725, 10.03], [-0.0, 2.904, 10.031], [-8.813, 0.724, 10.031], [-5.032, 1.453, 10.511], [-7.554, 1.451, 10.516], [-2.517, 1.454, 10.511], [-0.001, 1.451, 10.514], [-3.775, 3.632, 10.507], [-1.258, 3.629, 10.519], [-6.292, 3.631, 10.511], [-8.81, 3.629, 10.52], [-5.038, 1.457, 11.619], [-3.778, 3.631, 11.61], [-1.264, 3.629, 11.622], [-2.516, 1.454, 11.619], [-6.287, 3.631, 11.614], [-8.808, 3.629, 11.623], [-7.548, 1.45, 11.626], [-10.069, 1.449, 11.624], [-7.166, 1.436, 14.483], [-3.807, 1.436, 14.499], [-0.449, 1.436, 14.482], [-5.486, 3.616, 14.813], [-8.844, 3.616, 14.808], [-2.128, 3.617, 14.812], [-5.489, 1.434, 16.898], [-8.843, 1.434, 16.891], [-3.807, 3.615, 16.892], [-2.124, 1.435, 16.899], [-7.166, 3.615, 16.886], [-0.45, 3.615, 16.886], [-3.809, 1.434, 19.196], [-2.128, 3.614, 19.206], [-7.165, 1.434, 19.195], [-5.488, 3.614, 19.207], [-0.451, 1.434, 19.196], [-8.844, 3.614, 19.203], [-3.809, 3.613, 21.483], [-2.132, 1.433, 21.471], [-7.165, 3.613, 21.483], [-5.487, 1.433, 21.474], [-0.451, 3.613, 21.482], [-8.842, 1.433, 21.47]]}}, {"contact_face": "(100)", "contact_strains_percent": [-1.5, -5.2], "area_angstrom2": 49.4, "formula": "C180H18Hf20Rh25", "electron_barrier_eV": 3.94, "hole_barrier_eV": 1.35, "interface_energy_J_per_m2": 0.57, "k_mesh": [6, 2, 1], "largest_force_eV_per_angstrom": 0.296, "relaxation_settled": true, "thickest_mixed_layer_angstrom": 0.0, "contact_atoms": 45, "contact_atoms_over_3.6_angstrom_from_the_semiconductors": 35, "structure_from_the_learned_potential": {"lattice_angstrom": [[0.0, 4.361, 0.0], [-11.33, -2.18, 0.0], [5.237, 0.635, 39.035]], "species": ["Hf", "Hf", "Hf", "Hf", "Hf", "Rh", "Rh", "Rh", "Rh", "Rh", "H", "H", "H", "H", "H", "H", "H", "H", "H", "C", "C", "C", "C", "C", "C", "C", "C", "C", "C", "C", "C", "C", "C", "C", "C", "C", "C", "C", "C", "C", "C", "C", "C", "C", "C", "C", "C", "C", "C", "C", "C", "C", "C", "C", "C", "C", "C", "C", "C", "C", "C", "C", "C", "C", "C", "C", "C", "C", "C", "C", "C", "C", "C", "C", "C", "C", "C", "C", "C", "C", "C", "C", "C", "C", "C", "C", "C", "C", "C", "C", "C", "C", "C", "C", "C", "C", "C", "C", "C", "C", "C", "C", "C", "C", "C", "C", "C", "C", "C", "C", "C", "C", "C", "C", "C", "C", "C", "C", "C", "C", "C", "C", "C", "C", "C", "C", "C", "C", "C", "C", "C", "C", "C", "C", "C", "C", "C", "C", "C", "C", "C", "C", "C", "C", "C", "C", "C", "C", "C", "C", "C", "C", "C", "C", "C", "C", "C", "C", "C", "C", "C", "C", "C", "C", "C", "C", "C", "C", "C", "C", "C", "C", "C", "C", "C", "C", "C", "C", "C", "C", "C", "C", "C", "C", "C", "C", "C", "C", "C", "C", "C", "C", "C", "C", "C", "C", "C", "C", "C", "H", "H", "H", "H", "H", "H", "H", "H", "H", "Rh", "Rh", "Rh", "Rh", "Rh", "Hf", "Hf", "Hf", "Hf", "Hf", "Rh", "Rh", "Rh", "Rh", "Rh", "Hf", "Hf", "Hf", "Hf", "Hf", "Rh", "Rh", "Rh", "Rh", "Rh", "Hf", "Hf", "Hf", "Hf", "Hf", "Rh", "Rh", "Rh", "Rh", "Rh"], "cartesian_positions_angstrom": [[-5.024, 2.233, -15.297], [-9.553, 2.234, -15.294], [-0.494, 2.234, -15.294], [-7.29, 0.053, -15.288], [-2.757, 0.053, -15.288], [-9.569, 0.055, -13.875], [-0.481, 0.055, -13.875], [-5.025, 0.053, -13.876], [-7.281, 2.235, -13.871], [-2.767, 2.235, -13.871], [-5.036, 0.008, -11.629], [-10.059, 0.005, -11.621], [-0.01, 0.006, -11.624], [-3.758, 2.178, -11.618], [-6.308, 2.179, -11.618], [-1.259, 2.179, -11.61], [-8.803, 2.177, -11.613], [-2.515, -0.005, -11.606], [-7.551, 0.002, -11.607], [-1.257, 2.182, -10.504], [-3.776, 2.182, -10.504], [-10.067, 0.002, -10.501], [-5.034, 0.003, -10.507], [-6.296, 2.18, -10.504], [-8.81, 2.181, -10.508], [-2.518, -0.002, -10.504], [-11.331, -2.177, -10.504], [-7.554, -0.0, -10.505], [-5.036, 2.911, -10.026], [-10.069, -1.452, -10.024], [-11.327, 0.73, -10.024], [-3.775, 0.727, -10.02], [-6.293, 0.726, -10.02], [-8.81, 0.729, -10.018], [-7.553, 2.907, -10.015], [-2.516, 2.906, -10.016], [-1.26, 0.728, -10.019], [-8.809, 0.727, -8.47], [-11.33, 0.729, -8.471], [-5.037, 2.905, -8.475], [-10.072, -1.45, -8.472], [-2.522, 2.911, -8.47], [-1.261, 0.728, -8.469], [-6.296, 0.73, -8.47], [-3.775, 0.729, -8.47], [-7.552, 2.91, -8.469], [-1.261, 3.634, -7.954], [-10.069, 1.455, -7.957], [-3.783, -0.726, -7.958], [-11.331, -0.726, -7.958], [-8.812, -0.728, -7.957], [-5.036, 1.453, -7.961], [-6.292, -0.725, -7.961], [-2.519, 1.457, -7.957], [-7.553, 1.457, -7.957], [-1.257, 3.633, -6.413], [-10.071, 1.452, -6.415], [-3.775, 3.635, -6.416], [-11.328, -0.725, -6.417], [-8.811, -0.728, -6.415], [-7.548, 1.454, -6.418], [-2.519, 1.454, -6.417], [-6.295, -0.728, -6.419], [-5.034, 1.451, -6.42], [-8.809, 2.178, -5.903], [0.001, 0.002, -5.902], [-10.069, -0.001, -5.902], [-1.26, 2.178, -5.904], [-7.552, 0.001, -5.904], [-2.516, 0.002, -5.903], [-5.036, -0.002, -5.905], [-3.777, 2.18, -5.904], [-6.289, 2.181, -5.903], [-8.812, 2.183, -4.363], [-10.071, -0.001, -4.363], [-1.259, 2.181, -4.364], [-7.555, 0.0, -4.365], [-2.519, 0.001, -4.363], [-0.001, 0.002, -4.363], [-3.778, 2.181, -4.364], [-6.296, 2.181, -4.364], [-5.036, 0.001, -4.366], [-5.037, 2.909, -3.853], [-2.519, 2.908, -3.852], [-3.778, 0.727, -3.852], [-0.0, 2.908, -3.853], [-1.26, 0.727, -3.853], [-8.813, 0.728, -3.853], [-10.072, -1.454, -3.851], [-6.296, 0.727, -3.853], [-7.553, -1.452, -3.851], [-5.036, 2.907, -2.313], [-2.518, 2.907, -2.313], [-3.777, 0.727, -2.313], [0.0, 2.907, -2.313], [-1.259, 0.727, -2.313], [-8.812, 0.727, -2.313], [-10.071, -1.454, -2.313], [-6.294, 0.727, -2.313], [-7.553, -1.454, -2.313], [-3.777, -0.727, -1.799], [-1.259, 3.634, -1.799], [-2.518, 1.454, -1.799], [-10.071, 1.454, -1.799], [0.0, 1.454, -1.799], [-7.553, 1.454, -1.799], [-8.812, -0.727, -1.799], [-5.036, 1.454, -1.799], [-6.294, -0.727, -1.799], [-3.777, -0.727, -0.257], [-1.259, 3.634, -0.257], [-2.518, 1.454, -0.257], [-10.071, 1.454, -0.257], [0.0, 1.454, -0.257], [-7.553, 1.454, -0.257], [-8.812, -0.727, -0.257], [-5.036, 1.454, -0.257], [-6.294, -0.727, -0.257], [-2.518, 0.0, 0.257], [0.0, 4.361, 0.257], [-1.259, 2.18, 0.257], [-8.812, 2.18, 0.257], [-10.071, 0.0, 0.257], [-6.294, 2.18, 0.257], [-7.553, 0.0, 0.257], [-3.777, 2.18, 0.257], [-5.036, 0.0, 0.257], [-2.518, 0.0, 1.799], [0.0, 4.361, 1.799], [-1.259, 2.18, 1.799], [-8.812, 2.18, 1.799], [-10.071, 0.0, 1.799], [-6.294, 2.18, 1.799], [-7.553, 0.0, 1.799], [-3.777, 2.18, 1.799], [-5.036, 0.0, 1.799], [-1.259, 0.727, 2.313], [-10.071, -1.454, 2.313], [0.0, 2.907, 2.313], [-7.553, -1.454, 2.313], [-8.812, 0.727, 2.313], [-5.036, 2.907, 2.313], [-6.294, 0.727, 2.313], [-2.518, 2.907, 2.313], [-3.777, 0.727, 2.313], [-1.256, 0.726, 3.853], [-10.068, -1.455, 3.852], [0.001, 2.906, 3.852], [-7.552, -1.456, 3.853], [-8.81, 0.722, 3.852], [-5.035, 2.906, 3.852], [-6.294, 0.724, 3.851], [-2.516, 2.905, 3.853], [-3.776, 0.725, 3.852], [-6.294, -0.728, 4.366], [-8.809, -0.73, 4.369], [-7.553, 1.451, 4.367], [-11.326, -0.728, 4.367], [-5.035, 1.452, 4.364], [-10.068, 1.452, 4.365], [-3.776, -0.728, 4.367], [-1.257, 3.633, 4.368], [-2.517, 1.45, 4.369], [-6.29, -0.734, 5.906], [-0.001, 1.448, 5.908], [-7.552, 1.451, 5.909], [-10.067, 1.445, 5.907], [-5.03, 1.452, 5.906], [-8.807, -0.731, 5.91], [-1.255, 3.628, 5.909], [-3.773, -0.73, 5.908], [-2.515, 1.444, 5.91], [-1.26, 2.175, 6.418], [-10.07, -0.009, 6.417], [-11.326, -2.186, 6.418], [-6.29, 2.175, 6.419], [-3.77, 2.178, 6.419], [-2.514, -0.008, 6.42], [-5.033, -0.002, 6.416], [-7.547, -0.004, 6.418], [-8.812, 2.176, 6.422], [-11.327, 2.173, 7.963], [-1.25, 2.174, 7.964], [-6.286, 2.172, 7.964], [-10.067, -0.01, 7.964], [-5.027, -0.008, 7.964], [-3.772, 2.174, 7.97], [-7.549, -0.01, 7.967], [-2.509, -0.007, 7.97], [-8.806, 2.17, 7.973], [-5.032, 2.9, 8.452], [-1.251, 0.723, 8.449], [-2.509, 2.898, 8.444], [-11.322, 0.721, 8.448], [-10.068, -1.463, 8.446], [-3.771, 0.72, 8.446], [-8.809, 0.715, 8.445], [-6.289, 0.717, 8.445], [-7.544, 2.897, 8.447], [-11.324, 0.728, 9.551], [-5.035, 2.903, 9.558], [-1.244, 0.724, 9.556], [-6.289, 0.717, 9.548], [-10.077, -1.461, 9.559], [-7.534, 2.898, 9.561], [-2.502, 2.892, 9.564], [-3.776, 0.718, 9.566], [-8.804, 0.713, 9.567], [-11.11, -1.501, 11.821], [-6.593, 2.86, 11.823], [-2.064, 2.861, 11.828], [-8.85, 0.682, 11.828], [-4.306, 0.68, 11.829], [-11.117, 0.68, 13.238], [-6.585, 0.68, 13.24], [-4.321, 2.86, 13.245], [-8.851, -1.5, 13.247], [-2.05, 0.68, 13.246], [-11.116, -1.502, 15.066], [-8.85, 0.679, 15.064], [-4.319, 0.679, 15.063], [-2.052, 2.859, 15.064], [-6.584, 2.859, 15.066], [-11.118, 0.682, 16.753], [-8.852, -1.498, 16.756], [-4.319, 2.863, 16.755], [-2.054, 0.682, 16.756], [-6.586, 0.682, 16.754], [-11.119, -1.499, 18.492], [-8.852, 0.682, 18.494], [-4.321, 0.682, 18.493], [-2.055, 2.862, 18.494], [-6.586, 2.862, 18.491], [-11.118, 0.685, 20.228], [-8.851, -1.495, 20.232], [-4.321, 2.866, 20.23], [-2.054, 0.685, 20.232], [-6.585, 0.686, 20.23], [-11.116, -1.494, 21.921], [-8.849, 0.686, 21.92], [-4.318, 0.686, 21.923], [-2.053, 2.866, 21.92], [-6.585, 2.867, 21.923]]}, "structure_relaxed_in_r2scan": {"lattice_angstrom": [[0.0, 4.361, 0.0], [-11.33, -2.18, 0.0], [5.238, 0.678, 38.8]], "species": ["Hf", "Hf", "Hf", "Hf", "Hf", "Rh", "Rh", "Rh", "Rh", "Rh", "H", "H", "H", "H", "H", "H", "H", "H", "H", "C", "C", "C", "C", "C", "C", "C", "C", "C", "C", "C", "C", "C", "C", "C", "C", "C", "C", "C", "C", "C", "C", "C", "C", "C", "C", "C", "C", "C", "C", "C", "C", "C", "C", "C", "C", "C", "C", "C", "C", "C", "C", "C", "C", "C", "C", "C", "C", "C", "C", "C", "C", "C", "C", "C", "C", "C", "C", "C", "C", "C", "C", "C", "C", "C", "C", "C", "C", "C", "C", "C", "C", "C", "C", "C", "C", "C", "C", "C", "C", "C", "C", "C", "C", "C", "C", "C", "C", "C", "C", "C", "C", "C", "C", "C", "C", "C", "C", "C", "C", "C", "C", "C", "C", "C", "C", "C", "C", "C", "C", "C", "C", "C", "C", "C", "C", "C", "C", "C", "C", "C", "C", "C", "C", "C", "C", "C", "C", "C", "C", "C", "C", "C", "C", "C", "C", "C", "C", "C", "C", "C", "C", "C", "C", "C", "C", "C", "C", "C", "C", "C", "C", "C", "C", "C", "C", "C", "C", "C", "C", "C", "C", "C", "C", "C", "C", "C", "C", "C", "C", "C", "C", "C", "C", "C", "C", "C", "C", "C", "C", "H", "H", "H", "H", "H", "H", "H", "H", "H", "Rh", "Rh", "Rh", "Rh", "Rh", "Hf", "Hf", "Hf", "Hf", "Hf", "Rh", "Rh", "Rh", "Rh", "Rh", "Hf", "Hf", "Hf", "Hf", "Hf", "Rh", "Rh", "Rh", "Rh", "Rh", "Hf", "Hf", "Hf", "Hf", "Hf", "Rh", "Rh", "Rh", "Rh", "Rh"], "cartesian_positions_angstrom": [[-5.027, 2.193, -15.233], [-9.558, 2.193, -15.233], [-0.496, 2.193, -15.233], [-7.294, 0.013, -15.232], [-2.761, 0.013, -15.232], [-9.566, 0.012, -13.835], [-0.489, 0.012, -13.835], [-5.027, 0.013, -13.834], [-7.29, 2.193, -13.834], [-2.765, 2.193, -13.834], [-5.03, -0.005, -11.629], [-10.065, -0.001, -11.63], [0.003, -0.005, -11.625], [-3.772, 2.176, -11.626], [-6.29, 2.176, -11.629], [-1.256, 2.179, -11.62], [-8.812, 2.179, -11.62], [-2.515, -0.002, -11.62], [-7.55, -0.004, -11.608], [-1.258, 2.178, -10.511], [-3.771, 2.176, -10.511], [-10.064, -0.0, -10.51], [-5.032, -0.003, -10.507], [-6.292, 2.178, -10.514], [-8.809, 2.179, -10.512], [-2.516, -0.002, -10.514], [-11.328, -2.183, -10.505], [-7.547, -0.003, -10.503], [-5.031, 2.902, -10.034], [-10.068, -1.455, -10.029], [-11.327, 0.723, -10.031], [-3.773, 0.724, -10.028], [-6.29, 0.727, -10.027], [-8.806, 0.726, -10.028], [-7.548, 2.902, -10.026], [-2.516, 2.905, -10.027], [-1.258, 0.724, -10.027], [-8.808, 0.725, -8.477], [-11.331, 0.732, -8.477], [-5.03, 2.905, -8.479], [-10.071, -1.457, -8.475], [-2.519, 2.903, -8.479], [-1.254, 0.724, -8.477], [-6.295, 0.723, -8.475], [-3.775, 0.73, -8.475], [-7.552, 2.91, -8.478], [-1.263, 3.632, -7.964], [-10.067, 1.45, -7.965], [-3.775, -0.724, -7.967], [-11.328, -0.724, -7.964], [-8.812, -0.728, -7.965], [-5.036, 1.452, -7.967], [-6.289, -0.732, -7.968], [-2.512, 1.451, -7.964], [-7.551, 1.456, -7.966], [-1.252, 3.631, -6.424], [-10.069, 1.45, -6.423], [-3.768, 3.635, -6.425], [-11.329, -0.733, -6.421], [-8.812, -0.728, -6.424], [-7.552, 1.457, -6.424], [-2.514, 1.451, -6.422], [-6.292, -0.725, -6.426], [-5.03, 1.451, -6.424], [-8.812, 2.18, -5.91], [0.005, -0.005, -5.907], [-10.071, -0.004, -5.91], [-1.254, 2.179, -5.91], [-7.552, 0.002, -5.914], [-2.51, -0.002, -5.91], [-5.03, -0.004, -5.914], [-3.773, 2.182, -5.912], [-6.289, 2.181, -5.914], [-8.816, 2.179, -4.369], [-10.074, 0.001, -4.37], [-1.256, 2.176, -4.37], [-7.556, -0.001, -4.372], [-2.512, -0.004, -4.369], [0.002, -0.003, -4.368], [-3.774, 2.182, -4.37], [-6.292, 2.184, -4.371], [-5.033, 0.006, -4.372], [-5.032, 2.911, -3.857], [-2.512, 2.904, -3.855], [-3.77, 0.727, -3.856], [-0.002, 2.905, -3.854], [-1.255, 0.725, -3.854], [-8.815, 0.725, -3.856], [-10.072, -1.452, -3.855], [-6.297, 0.728, -3.858], [-7.556, -1.455, -3.857], [-5.036, 2.907, -2.313], [-2.518, 2.907, -2.313], [-3.777, 0.727, -2.313], [0.0, 2.907, -2.313], [-1.259, 0.727, -2.313], [-8.812, 0.727, -2.313], [-10.071, -1.454, -2.313], [-6.294, 0.727, -2.313], [-7.553, -1.454, -2.313], [-3.777, -0.727, -1.799], [-1.259, 3.634, -1.799], [-2.518, 1.454, -1.799], [-10.071, 1.454, -1.799], [0.0, 1.454, -1.799], [-7.553, 1.454, -1.799], [-8.812, -0.727, -1.799], [-5.036, 1.454, -1.799], [-6.294, -0.727, -1.799], [-3.777, -0.727, -0.257], [-1.259, 3.634, -0.257], [-2.518, 1.454, -0.257], [-10.071, 1.454, -0.257], [0.0, 1.454, -0.257], [-7.553, 1.454, -0.257], [-8.812, -0.727, -0.257], [-5.036, 1.454, -0.257], [-6.294, -0.727, -0.257], [-2.518, 0.0, 0.257], [0.0, 4.361, 0.257], [-1.259, 2.18, 0.257], [-8.812, 2.18, 0.257], [-10.071, 0.0, 0.257], [-6.294, 2.18, 0.257], [-7.553, 0.0, 0.257], [-3.777, 2.18, 0.257], [-5.036, 0.0, 0.257], [-2.518, 0.0, 1.799], [0.0, 4.361, 1.799], [-1.259, 2.18, 1.799], [-8.812, 2.18, 1.799], [-10.071, 0.0, 1.799], [-6.294, 2.18, 1.799], [-7.553, 0.0, 1.799], [-3.777, 2.18, 1.799], [-5.036, 0.0, 1.799], [-1.259, 0.727, 2.313], [-10.071, -1.454, 2.313], [0.0, 2.907, 2.313], [-7.553, -1.454, 2.313], [-8.812, 0.727, 2.313], [-5.036, 2.907, 2.313], [-6.294, 0.727, 2.313], [-2.518, 2.907, 2.313], [-3.777, 0.727, 2.313], [-1.256, 0.728, 3.856], [-10.072, -1.455, 3.856], [-0.0, 2.907, 3.856], [-7.558, -1.462, 3.856], [-8.815, 0.728, 3.857], [-5.033, 2.904, 3.858], [-6.293, 0.721, 3.858], [-2.518, 2.915, 3.856], [-3.771, 0.733, 3.857], [-6.297, -0.735, 4.37], [-8.813, -0.727, 4.371], [-7.553, 1.446, 4.376], [-11.329, -0.725, 4.372], [-5.035, 1.45, 4.375], [-10.073, 1.453, 4.374], [-3.777, -0.721, 4.37], [-1.258, 3.637, 4.371], [-2.512, 1.461, 4.368], [-6.293, -0.728, 5.911], [0.002, 1.458, 5.911], [-7.553, 1.449, 5.916], [-10.072, 1.452, 5.914], [-5.035, 1.449, 5.915], [-8.817, -0.729, 5.912], [-1.253, 3.639, 5.911], [-3.772, -0.725, 5.912], [-2.515, 1.459, 5.909], [-1.256, 2.185, 6.424], [-10.071, 0.0, 6.43], [-11.326, -2.175, 6.426], [-6.295, 2.179, 6.42], [-3.777, 2.181, 6.423], [-2.514, 0.005, 6.422], [-5.034, -0.004, 6.425], [-7.556, -0.006, 6.421], [-8.812, 2.178, 6.421], [-11.327, 2.181, 7.974], [-1.25, 2.183, 7.974], [-6.294, 2.172, 7.968], [-10.069, -0.002, 7.981], [-5.033, -0.003, 7.975], [-3.775, 2.183, 7.977], [-7.55, -0.005, 7.973], [-2.514, 0.001, 7.977], [-8.811, 2.177, 7.976], [-5.039, 2.904, 8.456], [-1.256, 0.729, 8.459], [-2.512, 2.906, 8.45], [-11.324, 0.729, 8.466], [-10.069, -1.456, 8.46], [-3.775, 0.728, 8.454], [-8.808, 0.723, 8.455], [-6.292, 0.72, 8.458], [-7.549, 2.902, 8.454], [-11.323, 0.728, 9.571], [-5.038, 2.905, 9.564], [-1.254, 0.731, 9.568], [-6.29, 0.721, 9.564], [-10.07, -1.455, 9.574], [-7.55, 2.902, 9.569], [-2.512, 2.906, 9.571], [-3.775, 0.728, 9.574], [-8.809, 0.723, 9.577], [-11.117, -1.486, 11.797], [-6.592, 2.875, 11.797], [-2.062, 2.875, 11.796], [-8.853, 0.694, 11.797], [-4.316, 0.694, 11.797], [-11.12, 0.693, 13.195], [-6.587, 0.693, 13.195], [-4.323, 2.874, 13.196], [-8.854, -1.487, 13.196], [-2.055, 0.694, 13.196], [-11.12, -1.488, 14.948], [-8.854, 0.693, 14.944], [-4.322, 0.693, 14.945], [-2.056, 2.873, 14.945], [-6.588, 2.873, 14.948], [-11.12, 0.692, 16.665], [-8.854, -1.488, 16.664], [-4.322, 2.872, 16.665], [-2.056, 0.692, 16.665], [-6.588, 0.692, 16.665], [-11.12, -1.489, 18.386], [-8.854, 0.691, 18.384], [-4.322, 0.691, 18.385], [-2.056, 2.872, 18.385], [-6.588, 2.872, 18.384], [-11.119, 0.691, 20.102], [-8.853, -1.489, 20.101], [-4.322, 2.872, 20.101], [-2.056, 0.691, 20.101], [-6.588, 0.691, 20.101], [-11.119, -1.49, 21.822], [-8.854, 0.691, 21.817], [-4.321, 0.691, 21.82], [-2.055, 2.871, 21.817], [-6.588, 2.871, 21.82]]}}, {"contact_face": "(110)", "contact_strains_percent": [-3.3, -5.2], "area_angstrom2": 54.9, "formula": "C200H20Hf24Rh24", "electron_barrier_eV": 4.54, "hole_barrier_eV": 0.76, "interface_energy_J_per_m2": 0.25, "k_mesh": [6, 2, 1], "largest_force_eV_per_angstrom": 0.159, "relaxation_settled": true, "thickest_mixed_layer_angstrom": 0.0, "contact_atoms": 48, "contact_atoms_over_3.6_angstrom_from_the_semiconductors": 48, "structure_from_the_learned_potential": {"lattice_angstrom": [[0.0, 4.361, 0.0], [-12.589, 0.0, 0.0], [6.003, 0.665, 38.948]], "species": ["Hf", "Hf", "Hf", "Hf", "Rh", "Rh", "Rh", "Rh", "Rh", "Rh", "Rh", "Rh", "Hf", "Hf", "Hf", "Hf", "H", "H", "H", "H", "H", "H", "H", "H", "H", "H", "C", "C", "C", "C", "C", "C", "C", "C", "C", "C", "C", "C", "C", "C", "C", "C", "C", "C", "C", "C", "C", "C", "C", "C", "C", "C", "C", "C", "C", "C", "C", "C", "C", "C", "C", "C", "C", "C", "C", "C", "C", "C", "C", "C", "C", "C", "C", "C", "C", "C", "C", "C", "C", "C", "C", "C", "C", "C", "C", "C", "C", "C", "C", "C", "C", "C", "C", "C", "C", "C", "C", "C", "C", "C", "C", "C", "C", "C", "C", "C", "C", "C", "C", "C", "C", "C", "C", "C", "C", "C", "C", "C", "C", "C", "C", "C", "C", "C", "C", "C", "C", "C", "C", "C", "C", "C", "C", "C", "C", "C", "C", "C", "C", "C", "C", "C", "C", "C", "C", "C", "C", "C", "C", "C", "C", "C", "C", "C", "C", "C", "C", "C", "C", "C", "C", "C", "C", "C", "C", "C", "C", "C", "C", "C", "C", "C", "C", "C", "C", "C", "C", "C", "C", "C", "C", "C", "C", "C", "C", "C", "C", "C", "C", "C", "C", "C", "C", "C", "C", "C", "C", "C", "C", "C", "C", "C", "C", "C", "C", "C", "C", "C", "C", "C", "C", "C", "C", "C", "C", "C", "C", "C", "C", "C", "C", "C", "C", "C", "C", "C", "H", "H", "H", "H", "H", "H", "H", "H", "H", "H", "Hf", "Hf", "Hf", "Hf", "Rh", "Rh", "Rh", "Rh", "Rh", "Rh", "Rh", "Rh", "Hf", "Hf", "Hf", "Hf", "Hf", "Rh", "Hf", "Rh", "Hf", "Rh", "Hf", "Rh", "Hf", "Rh", "Hf", "Rh", "Hf", "Rh", "Hf", "Rh"], "cartesian_positions_angstrom": [[-5.068, 0.055, -16.841], [-1.889, 0.055, -16.84], [-8.23, 0.055, -16.846], [-11.347, 0.055, -16.844], [-3.481, 2.234, -16.726], [-6.653, 2.234, -16.694], [-0.326, 2.234, -16.63], [-9.79, 2.234, -16.604], [-3.48, 0.056, -14.662], [-6.634, 0.056, -14.65], [-0.328, 0.055, -14.614], [-9.779, 0.055, -14.603], [-5.055, 2.234, -14.298], [-1.912, 2.234, -14.288], [-8.199, 2.233, -14.275], [-11.351, 2.233, -14.255], [-11.318, 2.181, -11.622], [-10.066, 0.004, -11.614], [-8.826, 2.176, -11.608], [-1.246, 2.181, -11.616], [-6.306, 2.187, -11.612], [-2.522, 4.372, -11.615], [-12.593, 4.371, -11.616], [-3.759, 2.17, -11.613], [-7.556, 4.364, -11.61], [-5.028, 4.378, -11.609], [-10.069, 4.36, -10.509], [-2.517, 4.363, -10.511], [-0.001, 4.363, -10.511], [-7.555, 4.362, -10.506], [-5.034, 4.366, -10.506], [-6.295, 2.185, -10.498], [-8.814, 2.184, -10.492], [-1.257, 2.182, -10.5], [-11.327, 2.181, -10.501], [-3.778, 2.182, -10.5], [-10.072, 2.91, -10.021], [-11.329, 0.725, -10.023], [0.004, 2.91, -10.022], [-3.772, 0.727, -10.023], [-7.555, 2.91, -10.02], [-5.036, 2.912, -10.018], [-8.813, 0.73, -10.019], [-2.518, 2.911, -10.021], [-1.26, 0.725, -10.022], [-6.294, 0.728, -10.02], [-3.776, 0.726, -8.471], [-8.812, 0.73, -8.469], [0.001, 2.91, -8.474], [-11.327, 0.728, -8.474], [-5.034, 2.912, -8.471], [-1.259, 0.73, -8.474], [-10.072, 2.91, -8.47], [-6.29, 0.728, -8.473], [-7.553, 2.91, -8.469], [-2.514, 2.91, -8.469], [-11.331, 3.636, -7.955], [-10.072, 1.456, -7.957], [-6.292, 3.636, -7.955], [-3.776, 3.633, -7.958], [-1.255, 3.638, -7.958], [-2.517, 1.456, -7.96], [-8.812, 3.637, -7.956], [-7.549, 1.454, -7.96], [-5.034, 1.46, -7.956], [-12.586, 1.455, -7.96], [-10.072, 1.457, -6.415], [-3.779, 3.635, -6.417], [-6.294, 3.635, -6.414], [-2.517, 1.455, -6.418], [-11.332, 3.638, -6.415], [-8.815, 3.633, -6.415], [-1.256, 3.638, -6.418], [-7.552, 1.454, -6.419], [0.003, 1.454, -6.418], [-5.038, 1.456, -6.416], [-8.81, 2.18, -5.904], [-10.072, 0.002, -5.905], [-3.778, 2.18, -5.904], [-6.295, 2.182, -5.905], [-12.589, 4.362, -5.903], [-5.036, 0.004, -5.903], [-1.257, 2.184, -5.903], [-2.517, 4.36, -5.905], [-7.555, -0.002, -5.905], [-11.33, 2.186, -5.903], [-6.296, 2.181, -4.368], [-8.814, 2.182, -4.367], [-10.067, 0.002, -4.364], [-3.774, 2.179, -4.365], [-5.034, 0.003, -4.363], [-12.587, 0.002, -4.366], [-2.514, 0.002, -4.366], [-7.55, 0.006, -4.366], [-11.329, 2.178, -4.366], [-1.258, 2.182, -4.363], [-3.773, 0.726, -3.849], [-5.035, 2.907, -3.855], [-1.256, 0.73, -3.85], [-2.517, 2.909, -3.852], [-11.328, 0.727, -3.851], [0.003, 2.908, -3.855], [-8.808, 0.731, -3.85], [-10.073, 2.907, -3.853], [-6.292, 0.73, -3.85], [-7.555, 2.911, -3.856], [-3.777, 0.727, -2.313], [-5.036, 2.907, -2.313], [-1.259, 0.727, -2.313], [-2.518, 2.907, -2.313], [-11.33, 0.727, -2.313], [0.0, 2.907, -2.313], [-8.812, 0.727, -2.313], [-10.071, 2.907, -2.313], [-6.294, 0.727, -2.313], [-7.553, 2.907, -2.313], [-2.518, 1.454, -1.799], [-3.777, 3.634, -1.799], [0.0, 1.454, -1.799], [-1.259, 3.634, -1.799], [-10.071, 1.454, -1.799], [-11.33, 3.634, -1.799], [-7.553, 1.454, -1.799], [-8.812, 3.634, -1.799], [-5.036, 1.454, -1.799], [-6.294, 3.634, -1.799], [-2.518, 1.454, -0.257], [-3.777, 3.634, -0.257], [0.0, 1.454, -0.257], [-1.259, 3.634, -0.257], [-10.071, 1.454, -0.257], [-11.33, 3.634, -0.257], [-7.553, 1.454, -0.257], [-8.812, 3.634, -0.257], [-5.036, 1.454, -0.257], [-6.294, 3.634, -0.257], [-1.259, 2.18, 0.257], [-2.518, 4.361, 0.257], [-11.33, 2.18, 0.257], [0.0, 4.361, 0.257], [-8.812, 2.18, 0.257], [-10.071, 4.361, 0.257], [-6.294, 2.18, 0.257], [-7.553, 4.361, 0.257], [-3.777, 2.18, 0.257], [-5.036, 4.361, 0.257], [-1.259, 2.18, 1.799], [-2.518, 4.361, 1.799], [-11.33, 2.18, 1.799], [0.0, 4.361, 1.799], [-8.812, 2.18, 1.799], [-10.071, 4.361, 1.799], [-6.294, 2.18, 1.799], [-7.553, 4.361, 1.799], [-3.777, 2.18, 1.799], [-5.036, 4.361, 1.799], [0.0, 2.907, 2.313], [-1.259, 0.727, 2.313], [-10.071, 2.907, 2.313], [-11.33, 0.727, 2.313], [-7.553, 2.907, 2.313], [-8.812, 0.727, 2.313], [-5.036, 2.907, 2.313], [-6.294, 0.727, 2.313], [-2.518, 2.907, 2.313], [-3.777, 0.727, 2.313], [0.0, 2.912, 3.852], [-1.258, 0.729, 3.852], [-10.072, 2.911, 3.85], [-11.33, 0.733, 3.852], [-7.553, 2.91, 3.852], [-8.812, 0.729, 3.852], [-5.035, 2.912, 3.852], [-6.294, 0.73, 3.852], [-2.519, 2.91, 3.85], [-3.777, 0.73, 3.852], [-5.036, 1.458, 4.365], [-7.554, 1.457, 4.366], [-1.26, 3.636, 4.364], [-6.295, 3.637, 4.366], [-8.813, 3.636, 4.365], [-3.776, 3.637, 4.365], [-2.517, 1.457, 4.365], [-11.329, 3.639, 4.365], [-10.07, 1.457, 4.365], [-0.001, 1.458, 4.366], [-5.03, 1.456, 5.905], [-6.29, 3.634, 5.905], [-7.55, 1.454, 5.907], [-8.808, 3.637, 5.906], [-3.773, 3.636, 5.904], [-11.328, 3.635, 5.906], [-1.254, 3.635, 5.903], [-2.516, 1.452, 5.906], [-10.069, 1.454, 5.906], [-12.586, 1.456, 5.906], [-10.069, 4.361, 6.417], [-1.257, 2.182, 6.418], [-2.513, 4.359, 6.418], [-3.773, 2.183, 6.418], [-7.549, 4.361, 6.418], [-8.81, 2.182, 6.418], [-6.29, 2.18, 6.418], [-12.585, 4.362, 6.417], [-5.032, 0.001, 6.418], [-11.328, 2.182, 6.419], [-1.254, 2.185, 7.965], [-8.808, 2.185, 7.966], [-6.291, 2.184, 7.964], [-2.517, 4.362, 7.966], [-3.775, 2.184, 7.964], [-5.032, 0.003, 7.966], [-7.549, 0.002, 7.966], [-11.326, 2.186, 7.967], [-10.068, -0.0, 7.966], [-12.586, 4.361, 7.967], [-1.258, 0.73, 8.436], [-3.774, 0.73, 8.441], [-12.585, 2.91, 8.454], [-6.289, 0.731, 8.438], [-11.328, 0.731, 8.439], [-8.81, 0.731, 8.438], [-5.034, 2.91, 8.444], [-10.067, 2.909, 8.45], [-2.515, 2.908, 8.449], [-7.549, 2.908, 8.449], [0.001, 2.902, 9.559], [-5.03, 2.909, 9.548], [-2.513, 2.909, 9.553], [-1.24, 0.734, 9.551], [-3.774, 0.736, 9.554], [-10.067, 2.915, 9.554], [-7.548, 2.904, 9.554], [-6.296, 0.737, 9.553], [-11.326, 0.738, 9.56], [-8.816, 0.737, 9.558], [-11.64, 0.706, 12.197], [-8.49, 0.706, 12.203], [-2.202, 0.705, 12.23], [-5.343, 0.705, 12.237], [-10.065, 2.887, 12.54], [-0.616, 2.886, 12.563], [-6.922, 2.886, 12.576], [-3.768, 2.885, 12.605], [-10.072, 0.707, 14.539], [-0.608, 0.706, 14.578], [-6.938, 0.706, 14.611], [-3.768, 0.705, 14.667], [-11.628, 2.89, 14.784], [-8.513, 2.89, 14.78], [-2.176, 2.889, 14.782], [-5.358, 2.889, 14.78], [-11.63, 0.722, 17.161], [-10.07, 2.905, 17.436], [-2.176, 0.722, 17.16], [-0.614, 2.905, 17.398], [-5.359, 0.722, 17.158], [-3.77, 2.906, 17.301], [-8.516, 0.722, 17.159], [-6.933, 2.905, 17.349], [-11.65, 2.904, 19.729], [-10.06, 0.725, 19.584], [-2.223, 2.904, 19.724], [-0.636, 0.725, 19.547], [-5.336, 2.904, 19.726], [-3.776, 0.725, 19.455], [-8.469, 2.904, 19.73], [-6.908, 0.725, 19.495]]}, "structure_relaxed_in_r2scan": {"lattice_angstrom": [[0.0, 4.361, 0.0], [-12.589, 0.0, 0.0], [6.004, 0.703, 39.549]], "species": ["Hf", "Hf", "Hf", "Hf", "Rh", "Rh", "Rh", "Rh", "Rh", "Rh", "Rh", "Rh", "Hf", "Hf", "Hf", "Hf", "H", "H", "H", "H", "H", "H", "H", "H", "H", "H", "C", "C", "C", "C", "C", "C", "C", "C", "C", "C", "C", "C", "C", "C", "C", "C", "C", "C", "C", "C", "C", "C", "C", "C", "C", "C", "C", "C", "C", "C", "C", "C", "C", "C", "C", "C", "C", "C", "C", "C", "C", "C", "C", "C", "C", "C", "C", "C", "C", "C", "C", "C", "C", "C", "C", "C", "C", "C", "C", "C", "C", "C", "C", "C", "C", "C", "C", "C", "C", "C", "C", "C", "C", "C", "C", "C", "C", "C", "C", "C", "C", "C", "C", "C", "C", "C", "C", "C", "C", "C", "C", "C", "C", "C", "C", "C", "C", "C", "C", "C", "C", "C", "C", "C", "C", "C", "C", "C", "C", "C", "C", "C", "C", "C", "C", "C", "C", "C", "C", "C", "C", "C", "C", "C", "C", "C", "C", "C", "C", "C", "C", "C", "C", "C", "C", "C", "C", "C", "C", "C", "C", "C", "C", "C", "C", "C", "C", "C", "C", "C", "C", "C", "C", "C", "C", "C", "C", "C", "C", "C", "C", "C", "C", "C", "C", "C", "C", "C", "C", "C", "C", "C", "C", "C", "C", "C", "C", "C", "C", "C", "C", "C", "C", "C", "C", "C", "C", "C", "C", "C", "C", "C", "C", "C", "C", "C", "C", "C", "C", "C", "H", "H", "H", "H", "H", "H", "H", "H", "H", "H", "Hf", "Hf", "Hf", "Hf", "Rh", "Rh", "Rh", "Rh", "Rh", "Rh", "Rh", "Rh", "Hf", "Hf", "Hf", "Hf", "Hf", "Rh", "Hf", "Rh", "Hf", "Rh", "Hf", "Rh", "Hf", "Rh", "Hf", "Rh", "Hf", "Rh", "Hf", "Rh"], "cartesian_positions_angstrom": [[-5.054, 0.024, -17.116], [-1.812, 0.024, -17.116], [-8.301, 0.024, -17.125], [-11.353, 0.024, -17.177], [-3.46, 2.204, -17.164], [-6.658, 2.204, -17.135], [-0.297, 2.204, -16.818], [-9.807, 2.204, -16.846], [-3.464, 0.024, -15.01], [-6.645, 0.024, -15.007], [-0.322, 0.024, -14.85], [-9.791, 0.024, -14.864], [-5.056, 2.204, -14.637], [-1.9, 2.204, -14.541], [-8.209, 2.204, -14.558], [-11.352, 2.204, -14.504], [-11.332, 2.18, -11.624], [-10.072, 0.005, -11.617], [-8.819, 2.178, -11.623], [-1.25, 2.186, -11.623], [-6.295, 2.18, -11.622], [-2.518, 4.366, -11.614], [-12.586, 4.363, -11.619], [-3.773, 2.185, -11.623], [-7.55, 4.364, -11.615], [-5.037, 4.361, -11.619], [-10.071, 4.364, -10.515], [-2.518, 4.363, -10.511], [0.002, 4.364, -10.516], [-7.552, 4.36, -10.512], [-5.037, 4.363, -10.516], [-6.294, 2.18, -10.512], [-8.811, 2.178, -10.511], [-1.26, 2.183, -10.511], [-11.329, 2.181, -10.51], [-3.777, 2.184, -10.512], [-10.07, 2.91, -10.032], [-11.329, 0.729, -10.029], [0.0, 2.91, -10.034], [-3.778, 0.73, -10.027], [-7.552, 2.907, -10.026], [-5.036, 2.909, -10.028], [-8.811, 0.724, -10.027], [-2.518, 2.908, -10.028], [-1.257, 0.73, -10.027], [-6.295, 0.727, -10.023], [-3.776, 0.73, -8.478], [-8.813, 0.725, -8.478], [-0.001, 2.906, -8.482], [-11.33, 0.726, -8.48], [-5.035, 2.909, -8.476], [-1.259, 0.726, -8.477], [-10.072, 2.905, -8.48], [-6.296, 0.729, -8.473], [-7.553, 2.905, -8.476], [-2.519, 2.907, -8.477], [-11.33, 3.632, -7.969], [-10.072, 1.453, -7.965], [-6.296, 3.634, -7.965], [-3.776, 3.637, -7.965], [-1.26, 3.633, -7.968], [-2.517, 1.454, -7.965], [-8.813, 3.631, -7.968], [-7.557, 1.454, -7.961], [-5.035, 1.456, -7.965], [-12.589, 1.454, -7.967], [-10.07, 1.451, -6.423], [-3.777, 3.636, -6.423], [-6.295, 3.636, -6.422], [-2.519, 1.454, -6.423], [-11.33, 3.63, -6.426], [-8.812, 3.634, -6.424], [-1.258, 3.632, -6.425], [-7.553, 1.457, -6.419], [-0.002, 1.451, -6.424], [-5.032, 1.456, -6.422], [-8.814, 2.181, -5.908], [-10.072, -0.003, -5.911], [-3.775, 2.184, -5.906], [-6.292, 2.182, -5.907], [-12.587, 4.358, -5.911], [-5.035, 0.002, -5.91], [-1.26, 2.179, -5.91], [-2.516, 4.36, -5.913], [-7.554, 0.002, -5.911], [-11.33, 2.176, -5.912], [-6.294, 2.179, -4.365], [-8.814, 2.179, -4.366], [-10.073, -0.001, -4.369], [-3.777, 2.182, -4.364], [-5.034, 0.002, -4.368], [-12.589, -0.001, -4.369], [-2.517, -0.0, -4.371], [-7.554, -0.001, -4.369], [-11.332, 2.18, -4.369], [-1.259, 2.178, -4.368], [-3.775, 0.727, -3.854], [-5.036, 2.91, -3.854], [-1.259, 0.724, -3.854], [-2.517, 2.908, -3.854], [-11.331, 0.726, -3.854], [-0.002, 2.907, -3.853], [-8.814, 0.725, -3.854], [-10.073, 2.907, -3.854], [-6.295, 0.725, -3.853], [-7.554, 2.906, -3.854], [-3.777, 0.727, -2.313], [-5.036, 2.907, -2.313], [-1.259, 0.727, -2.313], [-2.518, 2.907, -2.313], [-11.33, 0.727, -2.313], [0.0, 2.907, -2.313], [-8.812, 0.727, -2.313], [-10.071, 2.907, -2.313], [-6.294, 0.727, -2.313], [-7.553, 2.907, -2.313], [-2.518, 1.454, -1.799], [-3.777, 3.634, -1.799], [0.0, 1.454, -1.799], [-1.259, 3.634, -1.799], [-10.071, 1.454, -1.799], [-11.33, 3.634, -1.799], [-7.553, 1.454, -1.799], [-8.812, 3.634, -1.799], [-5.036, 1.454, -1.799], [-6.294, 3.634, -1.799], [-2.518, 1.454, -0.257], [-3.777, 3.634, -0.257], [0.0, 1.454, -0.257], [-1.259, 3.634, -0.257], [-10.071, 1.454, -0.257], [-11.33, 3.634, -0.257], [-7.553, 1.454, -0.257], [-8.812, 3.634, -0.257], [-5.036, 1.454, -0.257], [-6.294, 3.634, -0.257], [-1.259, 2.18, 0.257], [-2.518, 4.361, 0.257], [-11.33, 2.18, 0.257], [0.0, 4.361, 0.257], [-8.812, 2.18, 0.257], [-10.071, 4.361, 0.257], [-6.294, 2.18, 0.257], [-7.553, 4.361, 0.257], [-3.777, 2.18, 0.257], [-5.036, 4.361, 0.257], [-1.259, 2.18, 1.799], [-2.518, 4.361, 1.799], [-11.33, 2.18, 1.799], [0.0, 4.361, 1.799], [-8.812, 2.18, 1.799], [-10.071, 4.361, 1.799], [-6.294, 2.18, 1.799], [-7.553, 4.361, 1.799], [-3.777, 2.18, 1.799], [-5.036, 4.361, 1.799], [0.0, 2.907, 2.313], [-1.259, 0.727, 2.313], [-10.071, 2.907, 2.313], [-11.33, 0.727, 2.313], [-7.553, 2.907, 2.313], [-8.812, 0.727, 2.313], [-5.036, 2.907, 2.313], [-6.294, 0.727, 2.313], [-2.518, 2.907, 2.313], [-3.777, 0.727, 2.313], [-0.0, 2.907, 3.855], [-1.258, 0.728, 3.854], [-10.071, 2.907, 3.855], [-11.33, 0.726, 3.854], [-7.553, 2.907, 3.854], [-8.812, 0.724, 3.854], [-5.036, 2.908, 3.854], [-6.295, 0.726, 3.854], [-2.519, 2.906, 3.854], [-3.777, 0.726, 3.854], [-5.036, 1.453, 4.365], [-7.555, 1.453, 4.366], [-1.26, 3.634, 4.366], [-6.295, 3.634, 4.368], [-8.812, 3.632, 4.369], [-3.777, 3.633, 4.369], [-2.518, 1.452, 4.368], [-11.329, 3.634, 4.366], [-10.07, 1.453, 4.367], [0.001, 1.454, 4.368], [-5.039, 1.456, 5.907], [-6.296, 3.635, 5.911], [-7.555, 1.454, 5.908], [-8.812, 3.635, 5.912], [-3.778, 3.636, 5.912], [-11.329, 3.636, 5.91], [-1.259, 3.637, 5.909], [-2.519, 1.456, 5.91], [-10.069, 1.454, 5.909], [-12.587, 1.456, 5.911], [-10.071, 4.363, 6.423], [-1.259, 2.182, 6.42], [-2.518, 4.363, 6.42], [-3.78, 2.181, 6.421], [-7.554, 4.363, 6.423], [-8.811, 2.181, 6.425], [-6.297, 2.181, 6.423], [-12.588, 4.363, 6.42], [-5.038, 0.003, 6.421], [-11.327, 2.181, 6.422], [-1.259, 2.184, 7.969], [-8.813, 2.18, 7.975], [-6.295, 2.184, 7.972], [-2.517, 4.358, 7.971], [-3.777, 2.18, 7.97], [-5.037, 0.0, 7.972], [-7.554, -0.002, 7.974], [-11.33, 2.184, 7.972], [-10.071, -0.002, 7.976], [-12.587, 4.362, 7.972], [-1.26, 0.729, 8.451], [-3.776, 0.726, 8.454], [-12.588, 2.909, 8.458], [-6.297, 0.729, 8.454], [-11.329, 0.73, 8.45], [-8.812, 0.725, 8.454], [-5.034, 2.907, 8.46], [-10.071, 2.908, 8.463], [-2.519, 2.905, 8.459], [-7.555, 2.907, 8.464], [-0.002, 2.907, 9.56], [-5.032, 2.908, 9.563], [-2.519, 2.906, 9.562], [-1.251, 0.728, 9.562], [-3.777, 0.727, 9.564], [-10.07, 2.906, 9.566], [-7.554, 2.908, 9.566], [-6.302, 0.728, 9.566], [-11.323, 0.729, 9.563], [-8.818, 0.724, 9.568], [-11.632, 0.728, 12.402], [-8.489, 0.728, 12.448], [-2.182, 0.728, 12.443], [-5.336, 0.728, 12.535], [-10.071, 2.908, 12.76], [-0.602, 2.908, 12.749], [-6.926, 2.908, 12.9], [-3.743, 2.908, 12.908], [-10.083, 0.728, 14.744], [-0.573, 0.728, 14.713], [-6.94, 0.727, 15.026], [-3.741, 0.727, 15.062], [-11.63, 2.908, 15.073], [-8.579, 2.908, 15.016], [-2.09, 2.908, 15.013], [-5.336, 2.908, 15.01], [-11.642, 0.727, 17.461], [-10.093, 2.907, 17.912], [-2.076, 0.727, 17.409], [-0.601, 2.907, 17.917], [-5.345, 0.727, 17.365], [-3.733, 2.908, 17.398], [-8.619, 0.727, 17.408], [-6.96, 2.907, 17.381], [-11.64, 2.907, 20.076], [-10.028, 0.727, 20.04], [-2.324, 2.907, 20.031], [-0.665, 0.726, 20.06], [-5.347, 2.907, 19.981], [-3.797, 0.726, 19.528], [-8.37, 2.907, 20.035], [-6.895, 0.726, 19.523]]}}], "notes_on_the_results": {"notes": ["the search could add or remove atoms at the chemical potentials given, as if from a reservoir, and the interface energy includes what that gained; had the two crystals been their only source, with pure elements left over, the same cells would give 0.64 J/m², or less if those elements reacted in turn"]}, "run_times": ["structure search with the learned potential PET-MAD, 4 runs (146 to 268 atoms): 1,101 to 1,659 s each on 16 vCPUs (AMD EPYC, Intel Xeon).", "r²SCAN relaxation in our DFT code, 3 runs (228 to 268 atoms): 695 to 2,331 s each on 16 vCPUs (Intel Xeon).", "r²SCAN single point in our DFT code, 3 runs (228 to 268 atoms): 878 to 2,100 s each on 16 vCPUs (Intel Xeon)."]}